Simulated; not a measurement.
{"formula": "Na4CaSi2Se6", "space_group": "C2", "property": "electric field gradients and quadrupole couplings", "method": {"name": "r²SCAN", "program": "dft", "known_error": "In our tests on 74 crystals, 83 quadrupole couplings of various elements lay typically 10% from the measured ones, and within 25% four times in five, though small ones can be far off."}, "notes": ["The gradients are for atoms at rest. Vzz is the tensor's principal value of largest size. A coupling is the size of eQVzz/h, for the isotope's tabulated quadrupole moment Q (Stone, IAEA, INDC(NDS)-0833, 2021). A site's number counts its element's sites in the structure's order.", "The remaining notes are on the crystal's structure and ground state.", "The gap in r²SCAN is typically 20 to 30% too narrow, by our tests."], "caution": "Some of these results are doubtful; see the notes after them.", "values": {"sites": {"Na1": {"Vzz_1e21_V_per_m2": -0.75, "asymmetry": 0.66, "Vzz_axis": "towards a neighbouring Se", "isotope": "23Na", "quadrupole_coupling_size_MHz": 1.89, "highest_NQR_line_MHz": 1.01}, "Na2": {"Vzz_1e21_V_per_m2": 0.45, "asymmetry": 0.74, "Vzz_axis": "along b", "isotope": "23Na", "quadrupole_coupling_size_MHz": 1.12, "highest_NQR_line_MHz": 0.609}, "Na3": {"Vzz_1e21_V_per_m2": 1.06, "asymmetry": 0.27, "Vzz_axis": "towards a neighbouring Se", "isotope": "23Na", "quadrupole_coupling_size_MHz": 2.66, "highest_NQR_line_MHz": 1.34}, "Na4": {"Vzz_1e21_V_per_m2": 0.23, "asymmetry": 0.82, "Vzz_axis": "at 64° to its shortest bond (to Se)", "isotope": "23Na", "quadrupole_coupling_size_MHz": 0.569, "highest_NQR_line_MHz": 0.315}, "Ca": {"Vzz_1e21_V_per_m2": 0.77, "asymmetry": 0.67, "isotope": "43Ca", "quadrupole_coupling_size_MHz": 0.757, "highest_NQR_line_MHz": 0.154}, "Si": {"Vzz_1e21_V_per_m2": -3.16, "asymmetry": 0.14}, "Se1": {"Vzz_1e21_V_per_m2": 27.1, "asymmetry": 0.18}, "Se2": {"Vzz_1e21_V_per_m2": 27.0, "asymmetry": 0.08}, "Se3": {"Vzz_1e21_V_per_m2": 27.4, "asymmetry": 0.2}}}, "structure": {"cell": {"a": 7.834, "b": 12.188, "c": 7.062, "beta": 107.09}, "sites": [["Na", "2a", 0, 0, 0], ["Na", "2a", 0, 0.3082, 0], ["Na", "2a", 0, 0.6439, 0], ["Na", "2b", 0, 0.4691, 0.5], ["Ca", "2b", 0, 0.8257, 0.5], ["Si", "4c", 0.1557, 0.1505, 0.5564], ["Se", "4c", 0.2398, 0.9943, 0.742], ["Se", "4c", 0.2462, 0.6528, 0.7174], ["Se", "4c", 0.2464, 0.8024, 0.2525]], "relaxed_in": "r²SCAN", "starting_structure": "a guess, made by putting other elements into another crystal's structure, and relaxing or resizing it with learned potentials"}, "ground_state": {"method": "r²SCAN", "program": "dft", "energy_above_hull_meV_per_atom": 0, "magnetic_order": "none"}, "notes_on_the_results": {"notes": ["Where the asymmetry is near 1, Vzz's sign and axis say little."]}, "run_times": {"this_property": ["r²SCAN single point with electric field gradients (13 atoms, 150 k-points): 6 s on 16 vCPUs (AMD EPYC)."]}}